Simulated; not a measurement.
{"material": "amorphous SiO₂/largely crystalline HfO₂ with an oxide layer of 50% B and 50% P", "family": "dipole layers between amorphous silica and largely crystalline hafnia", "design": {"dopant": "P", "codopant": "B", "share": 50}, "added_cations_1e14_per_cm2": {"B": 3.63, "P": 3.63}, "method": "Learned potentials made this structure. NEP89 quenched the two films, and PET-MAD relaxed them, and then, with every mass set to 25 u, melted the middle of the stack at 5000 K, held it at 3200 K for 4.5 ps, cooled it to 1400 K in 9 ps and then to 100 K, and relaxed it. r²SCAN at 500 eV (PAW, Γ point, dipole correction) then relaxed it for up to 12 steps, towards 0.12 eV/Å. Atoms tagged 0 stayed where the potentials put them, and those tagged 2 moved as one body. The undoped stacks' and crystalline oxides' values were calculated beforehand in the DFT code, with the same PAW files. A threshold shift is the vacuum step of a blank, which is the same stack with a layer of HfO₂, less this stack's. In trials with P alone, no chain of bonds joined the silica to the hafnia in 3 of 16 cells. The shift of such a cell is that of two separate faces with the oxide between them, and not of a bonded gate stack.", "check_against_measurements": "This method missed its check: for six elements, differences between mean shifts were 0.32 V off, where 0.25 was allowed and predicting no change gives 0.44. That supports a large change's direction, and not its size. The other quantities are unchecked. No measured shift was compared for B. No measured shift was compared for P.", "limits": "There is no silicon channel, gate metal or fixed charge, and the layer was put at the interface by hand. The potentials have no explicit long-range electrostatics. PET-MAD's energies favour large dipoles more than r²SCAN's do, so it probably exaggerates differences between layers. The slab's free faces can set its gap. The melt's height is fixed by an assumed volume for each oxide, which the added thickness mostly repeats.", "note": "This is one small glass. Its step scatters from glass to glass by 0.6 to 1.2 V, depending on the layer, so only the mean of many is a prediction. A state's shares are as the DFT code divides it among the atoms, and another division would give other shares.", "zero_of_the_shifts": "The blank only adds HfO₂ to HfO₂, which should shift nothing, yet its vacuum step lies 0.26 ± 0.05 V from that of the stack with no layer, for an unknown cause. So the zero of these shifts is unsure by about that much, and those from the blank were mostly more negative than the measured ones.", "threshold_shift_of_all_cells_V": {"mean": -0.343, "standard_error": 0.113, "cells": 126, "mean_from_the_stack_with_no_layer": -0.078}, "r2SCAN": {"vacuum_step_hafnia_less_silica_eV": -2.032, "slab_gap_eV": 4.259, "highest_filled_state_shares": {"Si": 0.01, "O": 0.94, "Hf": 0.01, "B": 0.0, "P": 0.03}, "lowest_empty_state_shares": {"Si": 0.0, "O": 0.38, "Hf": 0.62, "B": 0.0, "P": 0.0}, "threshold_shift_V": 0.405, "largest_force_left_eV_per_angstrom": 1.458, "dopants": {"B": {"effective_coordination_number": 2.88, "oxygen_bond_angstrom": 1.368, "share_of_its_oxygens_on_Si": 0.33, "share_of_its_oxygens_on_Hf": 0.58}, "P": {"effective_coordination_number": 3.89, "oxygen_bond_angstrom": 1.536, "share_of_its_oxygens_on_Si": 0.07, "share_of_its_oxygens_on_Hf": 0.8}}, "Si_O_Si_bridges": 45, "oxygens_on_one_Si": 6, "O_O_bonds": 0}, "structure_from_the_learned_potentials": {"cell_angstrom": [10.5, 10.5, 30.0], "elements": "Si Si O O Si O O Si O Si Si Si O O O O Si Si O O O O Si O O O O O Si O Si O O O O O Si O Si O Si O O O O O O O O O Si O Si Si Si Si O Si O O O O O Si Si O O O O O O Si O O O O O O Hf O O O O O Hf O O Hf O Hf O O Hf O O O Hf Hf O Hf Hf O O Hf O O O O Hf Hf O Hf Hf Hf O O O O Hf O O O O O O O Hf O Hf Hf O O Hf O O O O Hf Hf Hf O Hf O O O O O B O B P O O O O O O O B O P O P O O P B O", "tags": "100111101110010111010010101001011010100111000111111010001110000100111010112212212112222221111121121222211212222121211112221111112122212121211122111111111111111111111111", "positions_angstrom": [[7.1, 4.41, 13.246], [10.06, 7.42, 6.583], [2.42, 7.739, 7.721], [5.3, 0.018, 10.784], [9.643, 9.878, 14.204], [0.768, 3.403, 9.842], [6.231, 5.719, 10.234], [6.4, 3.985, 7.129], [3.631, 8.065, 10.018], [2.809, 2.225, 13.446], [8.288, 2.39, 11.679], [7.18, 6.887, 6.276], [9.618, 8.591, 7.634], [4.016, 1.439, 12.667], [2.889, 2.609, 8.645], [0.604, 9.498, 10.311], [0.621, 3.435, 11.477], [7.535, 4.845, 9.805], [6.654, 5.325, 6.186], [0.119, 4.936, 11.857], [2.307, 5.9, 5.925], [6.117, 7.909, 5.546], [5.018, 5.279, 11.231], [0.992, 3.598, 7.119], [4.105, 4.309, 10.302], [8.722, 7.001, 5.717], [9.736, 7.482, 11.65], [6.251, 1.048, 8.693], [8.091, 9.01, 7.999], [5.679, 4.47, 12.452], [3.432, 8.661, 8.571], [2.536, 0.599, 10.819], [1.745, 1.113, 13.981], [0.709, 1.144, 8.567], [7.714, 3.505, 10.672], [4.889, 4.062, 7.699], [9.359, 5.915, 11.605], [2.571, 5.163, 8.4], [4.986, 8.916, 6.171], [1.782, 7.677, 11.869], [1.59, 0.108, 9.576], [0.09, 9.439, 12.993], [0.806, 8.001, 5.679], [0.138, 6.085, 7.343], [6.625, 2.439, 6.548], [8.155, 10.21, 13.607], [7.69, 1.006, 11.097], [8.169, 5.519, 12.667], [9.909, 2.356, 11.775], [8.834, 5.745, 10.071], [3.362, 7.854, 11.591], [2.778, 10.134, 8.564], [0.436, 8.558, 11.668], [1.266, 2.675, 8.454], [3.678, 4.028, 8.765], [6.469, 0.862, 7.068], [4.2, 6.513, 11.908], [3.922, 0.213, 11.636], [7.703, 2.892, 13.117], [7.447, 4.266, 8.328], [7.717, 10.283, 7.012], [4.834, 8.659, 7.777], [3.55, 8.438, 5.484], [6.719, 0.256, 10.034], [1.484, 5.181, 7.174], [7.299, 7.582, 7.762], [1.966, 3.112, 12.334], [7.624, 9.491, 9.496], [5.855, 10.386, 14.635], [5.354, 0.035, 6.143], [3.766, 9.237, 12.334], [2.321, 7.546, 6.106], [4.776, 9.241, 18.374], [5.042, 4.501, 20.095], [3.63, 4.397, 24.465], [6.075, 7.891, 24.512], [7.608, 0.896, 20.979], [6.395, 6.139, 22.7], [7.512, 0.891, 22.98], [2.594, 6.453, 18.656], [3.674, 6.136, 22.504], [1.57, 6.285, 15.767], [2.504, 8.03, 20.777], [8.929, 9.639, 22.503], [7.512, 4.39, 22.986], [8.883, 7.891, 24.461], [3.629, 0.892, 24.456], [2.263, 7.888, 22.982], [6.07, 0.887, 24.505], [3.459, 6.392, 16.72], [5.218, 0.775, 20.209], [6.993, 2.2, 19.184], [8.867, 9.826, 20.346], [5.103, 7.848, 20.461], [8.876, 0.893, 24.457], [0.191, 9.506, 19.659], [1.144, 7.796, 19.139], [10.177, 6.139, 24.089], [0.025, 6.612, 20.091], [2.264, 4.39, 22.986], [4.928, 9.637, 24.084], [6.394, 2.641, 22.698], [1.149, 9.64, 22.702], [6.14, 4.113, 18.399], [2.685, 0.821, 20.869], [6.074, 4.386, 24.516], [10.484, 7.881, 17.436], [8.922, 2.644, 22.504], [4.926, 6.138, 24.092], [2.26, 0.891, 22.985], [3.673, 2.647, 22.506], [8.72, 6.018, 20.359], [7.515, 7.889, 22.986], [3.523, 2.67, 20.191], [1.144, 6.138, 22.695], [9.956, 1.272, 19.969], [7.129, 10.093, 19.199], [7.947, 7.955, 20.633], [8.592, 2.638, 20.406], [8.881, 4.397, 24.462], [3.676, 9.637, 22.5], [1.143, 2.64, 22.695], [3.944, 0.442, 16.726], [9.618, 10.215, 17.406], [7.716, 4.366, 20.971], [9.997, 2.455, 17.572], [0.658, 0.874, 18.353], [7.307, 6.012, 18.964], [10.176, 9.638, 24.091], [3.847, 6.099, 20.265], [0.825, 7.887, 24.512], [0.819, 0.891, 24.514], [4.925, 2.64, 24.091], [2.17, 2.169, 18.681], [0.824, 4.387, 24.512], [2.596, 4.392, 20.819], [3.632, 7.89, 24.454], [3.857, 9.687, 20.406], [10.174, 2.64, 24.089], [6.413, 7.851, 18.857], [6.731, 4.704, 14.78], [3.343, 2.466, 16.757], [6.399, 9.638, 22.692], [8.922, 6.141, 22.504], [7.992, 8.272, 17.441], [10.419, 4.942, 17.106], [0.684, 3.955, 14.914], [6.555, 0.827, 19.752], [9.561, 4.172, 19.292], [5.571, 4.876, 15.474], [9.346, 8.781, 16.945], [9.374, 8.73, 15.369], [5.299, 4.038, 16.556], [1.508, 1.318, 16.366], [4.694, 5.886, 15.273], [4.532, 2.765, 18.411], [8.037, 4.023, 17.34], [3.457, 2.86, 14.779], [6.964, 10.322, 14.138], [3.366, 8.442, 16.465], [1.126, 4.836, 15.994], [5.04, 6.44, 18.118], [9.48, 3.856, 17.747], [2.394, 4.351, 16.834], [10.202, 0.659, 14.972], [3.656, 9.627, 17.38], [1.001, 1.083, 15.106], [2.446, 9.762, 18.425]]}, "structure_after_r2SCAN": {"cell_angstrom": [10.5, 10.5, 30.0], "elements": "Si Si O O Si O O Si O Si Si Si O O O O Si Si O O O O Si O O O O O Si O Si O O O O O Si O Si O Si O O O O O O O O O Si O Si Si Si Si O Si O O O O O Si Si O O O O O O Si O O O O O O Hf O O O O O Hf O O Hf O Hf O O Hf O O O Hf Hf O Hf Hf O O Hf O O O O Hf Hf O Hf Hf Hf O O O O Hf O O O O O O O Hf O Hf Hf O O Hf O O O O Hf Hf Hf O Hf O O O O O B O B P O O O O O O O B O P O P O O P B O", "tags": "100111101110010111010010101001011010100111000111111010001110000100111010112212212112222221111121121222211212222121211112221111112122212121211122111111111111111111111111", "positions_angstrom": [[7.121, 4.49, 13.187], [10.06, 7.42, 6.583], [2.42, 7.739, 7.721], [5.324, 0.01, 10.776], [9.609, 10.037, 14.096], [0.739, 3.424, 9.808], [6.226, 5.751, 10.215], [6.4, 3.985, 7.129], [3.62, 8.08, 10.024], [2.836, 2.286, 13.333], [8.287, 2.439, 11.678], [7.18, 6.887, 6.276], [9.618, 8.591, 7.634], [4.056, 1.454, 12.626], [2.889, 2.609, 8.645], [0.594, 9.504, 10.255], [0.612, 3.475, 11.434], [7.536, 4.886, 9.785], [6.654, 5.325, 6.186], [0.134, 4.985, 11.796], [2.307, 5.9, 5.925], [6.117, 7.909, 5.546], [5.011, 5.303, 11.207], [0.992, 3.598, 7.119], [4.112, 4.308, 10.296], [8.722, 7.001, 5.717], [9.745, 7.526, 11.618], [6.251, 1.048, 8.693], [8.091, 9.01, 7.999], [5.69, 4.494, 12.418], [3.432, 8.661, 8.571], [2.539, 0.572, 10.82], [1.773, 1.182, 13.886], [0.709, 1.144, 8.567], [7.736, 3.564, 10.675], [4.889, 4.062, 7.699], [9.379, 5.964, 11.54], [2.571, 5.163, 8.4], [4.986, 8.916, 6.171], [1.778, 7.764, 11.896], [1.593, 0.112, 9.559], [0.016, 9.57, 12.877], [0.806, 8.001, 5.679], [0.138, 6.085, 7.343], [6.625, 2.439, 6.548], [8.044, 10.276, 13.643], [7.698, 1.057, 11.082], [8.186, 5.582, 12.595], [9.909, 2.403, 11.776], [8.838, 5.794, 10.014], [3.362, 7.88, 11.6], [2.778, 10.134, 8.564], [0.428, 8.613, 11.627], [1.266, 2.675, 8.454], [3.678, 4.028, 8.765], [6.469, 0.862, 7.068], [4.173, 6.516, 11.895], [3.943, 0.21, 11.612], [7.715, 2.965, 13.117], [7.447, 4.266, 8.328], [7.717, 10.283, 7.012], [4.834, 8.659, 7.777], [3.55, 8.438, 5.484], [6.738, 0.269, 10.032], [1.484, 5.181, 7.174], [7.299, 7.582, 7.762], [1.995, 3.155, 12.224], [7.645, 9.503, 9.5], [6.04, 9.689, 15.07], [5.354, 0.035, 6.143], [3.815, 9.249, 12.345], [2.321, 7.546, 6.106], [4.812, 9.466, 18.157], [5.06, 4.76, 19.915], [3.662, 4.66, 24.281], [6.108, 8.154, 24.329], [7.619, 1.157, 20.792], [6.427, 6.402, 22.517], [7.544, 1.155, 22.797], [2.661, 6.708, 18.48], [3.707, 6.399, 22.321], [1.581, 6.474, 15.519], [2.552, 8.27, 20.62], [8.961, 9.902, 22.32], [7.545, 4.654, 22.803], [8.915, 8.155, 24.278], [3.661, 1.155, 24.272], [2.296, 8.152, 22.798], [6.103, 1.15, 24.322], [3.469, 6.617, 16.508], [5.243, 1.014, 20.021], [7.009, 2.456, 19.005], [8.881, 10.078, 20.152], [5.145, 8.096, 20.258], [8.909, 1.157, 24.273], [0.222, 9.731, 19.517], [1.205, 8.028, 19.014], [10.209, 6.402, 23.906], [0.057, 6.847, 19.922], [2.296, 4.654, 22.803], [4.961, 9.9, 23.9], [6.426, 2.905, 22.514], [1.181, 9.903, 22.519], [6.137, 4.389, 18.201], [2.71, 1.072, 20.689], [6.106, 4.65, 24.332], [10.649, 8.112, 17.27], [8.955, 2.908, 22.32], [4.958, 6.401, 23.908], [2.293, 1.154, 22.801], [3.706, 2.91, 22.322], [8.738, 6.282, 20.178], [7.548, 8.152, 22.802], [3.53, 2.931, 20.014], [1.177, 6.402, 22.512], [9.97, 1.504, 19.822], [7.164, 10.36, 18.997], [7.974, 8.213, 20.466], [8.612, 2.895, 20.204], [8.913, 4.66, 24.278], [3.709, 9.9, 22.316], [1.176, 2.903, 22.511], [3.942, 0.668, 16.531], [9.684, 10.413, 17.263], [7.753, 4.618, 20.789], [9.976, 2.688, 17.434], [0.68, 1.103, 18.216], [7.289, 6.252, 18.82], [10.208, 9.902, 23.908], [3.882, 6.355, 20.103], [0.858, 8.15, 24.328], [0.852, 1.154, 24.33], [4.958, 2.903, 23.907], [2.17, 2.428, 18.523], [0.856, 4.65, 24.329], [2.617, 4.656, 20.642], [3.665, 8.153, 24.271], [3.899, 9.951, 20.216], [10.207, 2.903, 23.905], [6.437, 8.101, 18.641], [6.76, 4.912, 14.695], [3.331, 2.688, 16.618], [6.432, 9.901, 22.509], [8.955, 6.405, 22.32], [8.151, 8.429, 17.391], [10.401, 5.162, 16.865], [0.724, 4.108, 14.734], [6.584, 1.085, 19.558], [9.57, 4.454, 19.092], [5.552, 5.109, 15.294], [9.463, 8.965, 16.83], [9.438, 8.884, 15.266], [5.243, 4.296, 16.389], [1.471, 1.516, 16.237], [4.675, 6.105, 15.033], [4.546, 3.002, 18.252], [8.029, 4.277, 17.168], [3.469, 2.998, 14.633], [6.995, 9.957, 14.385], [3.319, 8.664, 16.31], [1.138, 5.035, 15.784], [5.094, 6.678, 17.859], [9.476, 4.1, 17.556], [2.385, 4.58, 16.669], [10.166, 0.851, 14.812], [3.673, 9.852, 17.191], [0.981, 1.232, 14.98], [2.502, 10.022, 18.284]]}, "run_times": ["melt and quench of 2 cells with the learned potential PET-MAD, 64 runs (168 atoms): 2,124 to 6,098 s each on 4 vCPUs (AMD EPYC, Intel Xeon).", "r²SCAN relaxation, 128 runs (168 atoms): 118 to 1,279 s each on 16 vCPUs (AMD EPYC, Intel Xeon).", "HSE06 single point, 4 runs (168 atoms): 417 to 1,063 s each on 16 vCPUs (AMD EPYC, Intel Xeon)."]}